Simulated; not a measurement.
{"formula": "Nd2Fe2O3Se2", "space_group": "I4/mmm", "property": "band gap and magnetic moments under pressure", "method": {"name": "r²SCAN, from cells of slightly less and more volume with the shape and atoms relaxed, at 0 K", "program": "our DFT code", "known_error": "In our tests of r²SCAN on nine mostly stiff crystals without moments, the gap's dE/d ln V was on average 1.0 eV from the measured one and its dE/dP 7 meV per GPa, though a soft crystal's error per GPa can be many times that, and those tests say nothing of a magnet's slopes; none of those tests used our PAW files with 4f in the core."}, "notes": ["With 4f held in the core, the band edges are those of the other electrons, and the real crystal may have a 4f level between them.", "The remaining notes are on the crystal's structure and ground state.", "Nd is calculated as trivalent, with its 4f electrons held in the core, so their moment and levels are left out. Its PAW file is pslibrary's, regenerated with an added f projector that was set by agreement with VASP.", "r²SCAN can choose the wrong magnetic order, or give one to a crystal that really has none.", "r²SCAN puts the magnetic metals Cr, Fe and Co too low in energy beside many of their compounds, so this crystal's energy above the hull may be too high."], "caution": "Some of these results are doubtful; see the notes after them.", "structure": {"cell": {"a": 4.021, "c": 18.731}, "sites": [["Nd", "4e", 0, 0, 0.1863], ["Fe", "4c", 0, 0.5, 0], ["O", "2a", 0, 0, 0], ["O", "4d", 0, 0.5, 0.25], ["Se", "4e", 0, 0, 0.403]], "relaxed_in": "r²SCAN", "starting_structure": "a calculated one from the Materials Project"}, "values": {"gap_slope_with_pressure_meV_per_GPa": -3.7, "gap_slope_with_log_volume_eV": 0.31, "least_direct_gap_slope_with_log_volume_eV": 0.27, "log_moment_slope_with_log_volume": 0.11, "hydrostatic_bulk_modulus_GPa": 82.5}, "ground_state": {"method": "r²SCAN", "program": "our DFT code", "energy_above_hull_meV_per_atom": 47, "band_gap_eV": 0.6, "magnetic_order_without_4f_moments": "antiferromagnetic"}, "notes_on_the_results": {"notes": ["With 2% less and more volume (steps of 0.02 in ln V), and the shape and atoms relaxed, in the same magnetic order, the pressure changes by +1.71 and −1.59 GPa, which is a bulk modulus of 82.5 GPa. Each 1% of volume changes a by 0.16% and c by 0.68%.", "The r²SCAN gap changes by −7 meV when squeezed and by +6 meV when stretched, so dE/d ln V is 0.31 eV and dE/dP is −3.7 meV per GPa.", "The least direct gap changes by −5 meV when squeezed and by +6 meV when stretched, so its dE/d ln V is 0.27 eV and its dE/dP is −3.2 meV per GPa.", "The integral of the spin density's size, which is 0.82 μB per atom, changes by −0.24% when squeezed and by +0.22% when stretched, so d ln m/d ln V is 0.11.", "A slope of under 1 eV in the volume is within the method's error, so even its sign is unsure.", "The remaining notes are on the crystal's structure and ground state.", "Without a U, the gap in r²SCAN of a compound with moments on an open d shell can be several times too narrow."]}, "run_times": {"this_property": ["Our DFT code, r²SCAN relaxation in a fixed cell, 7 runs (36 atoms, 75 k-points, spin-polarised): from 77 s (2 steps) to 2.8 min (4 steps) on 16 vCPUs (AMD EPYC), summing to 14 min.", "Our DFT code, r²SCAN single point with band energies, 3 runs (36 atoms, 75 k-points, spin-polarised): from 62 s (bands at 26 k-points) to 77 s (bands at 53 k-points) on 16 vCPUs (AMD EPYC), summing to 3.4 min.", "Together these used 4.6 vCPU-hours."]}}